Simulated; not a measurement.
{"formula": "CdGaSbTe", "space_group": "R3m", "property": "band gap", "method": {"name": "HSE06, without phonons or spin–orbit coupling, but for the values that name the coupling", "program": "dft"}, "notes": ["The change that spin–orbit coupling makes to the gap is from HSE06 made self-consistent with it.", "The gap with the coupling is the one to compare with measurement.", "In our tests on 16 gaps under 4 eV, HSE06 with the coupling was 0.2 eV narrower than measured on average, and it can be 1 eV narrower in an ionic crystal.", "The remaining notes are on the crystal's structure and ground state.", "The ground state's two gaps alone don't show whether spin–orbit coupling has inverted the bands."], "structure": {"cell": {"a": 4.419, "c": 22.229}, "sites": [["Cd", "3a", 0, 0, 0], ["Ga", "3a", 0, 0, 0.4945], ["Sb", "3a", 0, 0, 0.1249], ["Te", "3a", 0, 0, 0.6143]], "relaxed_in": "r²SCAN+rVV10", "starting_structure": "a calculated one, made by putting other elements into a structure from the Materials Project or the Crystallography Open Database and relaxing it with the learned potential PET-OMat"}, "values": {"band_gap_eV": 0.69, "gap_type": "direct", "valence_top_at": "Γ", "conduction_bottom_at": "Γ", "least_direct_gap_eV": 0.69, "band_gap_with_spin_orbit_eV": 0.41, "least_direct_gap_with_spin_orbit_eV": 0.41}, "ground_state": {"method": "r²SCAN+rVV10", "program": "dft", "energy_above_hull_meV_per_atom": 42, "band_gap_eV": 0.32, "band_gap_with_spin_orbit_eV": 0.09, "magnetic_order": "none"}, "notes_on_the_results": {"on_the_method": {"known_error": "In our tests on 27 semiconductors to which it gave under 1 eV, HSE06 missed the measured gap by 0.2 eV on average."}}, "run_times": {"this_property": ["HSE06 single point (4 atoms, 108 k-points): 12 s on 16 vCPUs (AMD EPYC).", "HSE06+SOC single point (4 atoms, 108 k-points): 80 s on 16 vCPUs (AMD EPYC).", "HSE06+SOC single point with band energies (4 atoms, 108 k-points, bands at 3 k-points): 2.2 min on 16 vCPUs (AMD EPYC).", "Together these used 60 vCPU-minutes."]}}